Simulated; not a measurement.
{"formula": "Ni4Pt4Ga", "space_group": "I4/mmm", "property": "relaxed structure and formation energy", "method": {"name": "r²SCAN", "program": "our DFT code", "known_error": "On magnetic metals in our tests, it missed measured formation enthalpies by 0.08 eV per atom and volumes by 2% on average. Its competing phases and elements may have used any of our builds. Put on one zero, their energies agreed within 0.13 meV per atom in nine of ten, but about one magnetic run in fifty ended in another state."}, "notes": ["A learned potential took the relaxation's first steps, and DFT finished it. No distortion of lower symmetry was looked for, except any that an order of spins or orbitals brings, so the crystal may be unstable against one.", "The values with spin–orbit coupling rest on a further run, with no atom moved and the spins started along c. All the others leave it out. In our tests on six compounds, our DFT code and VASP differed by 0.01 eV per atom on average in the coupling's effect on the formation energy.", "The hull is built from a list of measured and predicted phases of these elements, in the same method. Most of those were relaxed by a learned potential and then loosely by DFT, which in a few left the potential's cell as it was.", "In our tests the cohesive energies of 22 transition metals missed by 0.4 eV per atom on average, and a compound carries its elements' errors in proportion.", "The states at the Fermi level are averaged over about 0.1 eV.", "The formation energy is relative to ferromagnetic fcc Ni, fcc Pt and α-Ga.", "Our list of phases has no other structure of this formula, so none was compared.", "r²SCAN can give a metal moments that are too large, or that the real one lacks, and can choose the wrong order."], "structure": {"cell": {"a": 7.847, "c": 3.824}, "sites": [["Ni", "8h", 0.3368, 0.3368, 0], ["Pt", "8i", 0.3198, 0, 0], ["Ga", "2a", 0, 0, 0]], "relaxed_in": "r²SCAN", "before_relaxation": {"source": "a calculated one from the Alexandria database", "space_group": "I4/mmm", "cell": {"a": 7.942, "c": 3.832}, "sites": [["Ni", "8h", 0.3358, 0.3358, 0], ["Pt", "8i", 0.3204, 0, 0], ["Ga", "2a", 0, 0, 0]]}}, "values": {"formation_energy_eV_per_atom": -0.259, "energy_above_hull_meV_per_atom": 13, "cohesive_energy_eV_per_atom": 5.17, "band_gap_eV": 0.0, "states_at_fermi_level_per_eV_per_atom": 0.69, "unenhanced_sommerfeld_coefficient_mJ_per_K2_per_mol_of_atoms": 1.63, "density_g_per_cm3": 15.3, "volume_Å3_per_atom": 13.08, "magnetic_order": "ferromagnetic", "kind_of_order_is_decided_in_this_method": true, "net_moment_μB_per_formula_unit": 3.66, "formation_energy_with_spin_orbit_eV_per_atom": -0.246, "band_gap_with_spin_orbit_eV": 0.0, "states_at_fermi_level_with_spin_orbit_per_eV_per_atom": 0.76, "dimensions_of_bonding": 3, "is_polar": false, "nearest_neighbours_Å": {"Pt–Ga": 2.51, "Ni–Ni": 2.56}, "neighbours": {"Ni": "4 Ni (2 at 2.56 and 2 at 2.72 Å), 6 Pt (4 at 2.61 and 2 at 2.65 Å) and 2 Ga at 2.63 Å [cuboctahedron]", "Pt": "1 Ga at 2.51 Å, 6 Ni (4 at 2.61 and 2 at 2.65 Å) and 5 Pt (4 at 2.77 and 1 at 2.83 Å) [cuboctahedron]", "Ga": "4 Pt at 2.51 Å and 8 Ni at 2.63 Å [cuboctahedron]"}, "shortest_distances_of_other_pairs_Å": {"Ga–Ga": 3.82}, "lowest_mixture_of_other_formulas": [{"formula": "Pt2NiGa", "space_group": "P4/mmm", "share_of_atoms": 0.444, "formation_energy_eV_per_atom": -0.468, "structure_is_from": "OQMD"}, {"formula": "NiPt", "space_group": "P4/mmm", "share_of_atoms": 0.333, "formation_energy_eV_per_atom": -0.132, "structure_is_from": "the Materials Project"}, {"formula": "Ni3Pt", "space_group": "Pm-3m", "share_of_atoms": 0.222, "formation_energy_eV_per_atom": -0.09, "structure_is_from": "the Materials Project"}], "energy_above_that_mixture_meV_per_atom": 13}, "notes_on_the_results": {"notes": ["The relaxed crystal is itself among the listed phases, one from Alexandria."]}, "run_times": {"relaxation_and_ground_state": ["The learned potential PET-OMat, first guess at the structure, which DFT may not use (9 atoms): 11 s on 4 vCPUs (AMD EPYC).", "Our DFT code, r²SCAN single point, 8 runs: from 9 s (9 atoms, 81 k-points, spin-polarised) to 31 s (9 atoms, 320 k-points, spin-polarised, light settings) on 4 vCPUs (AMD EPYC), summing to 2.4 min.", "Our DFT code, r²SCAN single point, 9 runs (spin-polarised): from 14 s (9 atoms, 1,029 k-points) to 31 s (18 atoms, 648 k-points) on 16 vCPUs (AMD EPYC), summing to 3.0 min.", "Our DFT code, r²SCAN relaxation, 3 runs (spin-polarised): from 10 s (9 atoms, 320 k-points, 5 steps) to 17 s (9 atoms, 1,029 k-points, 4 steps) on 16 vCPUs (AMD EPYC), summing to 43 s.", "Our DFT code, r²SCAN single point (9 atoms, 320 k-points, spin-polarised, light settings): 1.9 min on 4 vCPUs (AMD EPYC).", "Our DFT code, r²SCAN single point with band energies (9 atoms, 1,296 k-points, bands at 229 k-points, spin-polarised): 25 s on 16 vCPUs (AMD EPYC).", "Our DFT code, r²SCAN single point with density of states (9 atoms, 192 k-points, 1,536-point k-mesh for the density of states, spin-polarised): 13 s on 16 vCPUs (AMD EPYC).", "Our DFT code, r²SCAN+SOC single point with density of states (9 atoms, 192 k-points, 1,536-point k-mesh for the density of states): 33 s on 16 vCPUs (AMD EPYC).", "Together these used 96 vCPU-minutes."]}}